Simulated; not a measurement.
{"step": "CH2CHCHCHO* + O* → CH2CHCHCO* + OH*", "face": "Ru(0001)", "about": "Part of a network of reactions for the thermal atomic layer deposition of Ru on itself. The slab was cut from the crystal at rev-vdW-DF2's lattice (a = 2.711, c = 4.276 Å), and is 6.4 Å thick, with its lowest 50% of atoms held. In rev-vdW-DF2's tests of this slab with Cl, CO and an adatom, a finer k-mesh than the energies' moved an energy of adsorption by up to 0.01 eV (0.5%), a wider cell (where the site was the same) by 0.01 eV (0.6%), and more held layers by 0.07 eV (3.3%), where the percentages are of those energies' mean size.", "method": "Plane-wave PAW DFT in our DFT code. rev-vdW-DF2 made the structures and vibrations, from starts that learned potentials proposed, and r²SCAN+rVV10, optB88-vdW and RPBE are single points on those structures. optB88-vdW is close kin to rev-vdW-DF2, so their agreement shows little, and RPBE has no dispersion, so it binds large fragments too weakly. A star marks what is adsorbed. Each fragment is alone in its cell on a clean face, where a film that grows is crowded and rough. Energies are electronic, with no zero-point energy unless they say so. The slab is Ru64, with its lowest 32 atoms held, in a cell of 1.02 nm² by 22.5 Å, with a dipole correction. Its k-mesh is 2×2 shifted for structures and 3×3 shifted for energies, which are extrapolated from a Gaussian smearing of 0.2 eV. Each energy had a search for lower electronic states. rev-vdW-DF2's also tested for a magnet, and the other methods have spin only where it found one. Wavenumbers are with the slab held still, so by the reduced mass the stretch of a bond to one of its atoms is too low, by up to about half where that atom is much the lighter. Reactants and products are each at their lowest found, and apart, from runs that aren't among those timed here. Atoms count as bonded within 1.22 times the sum of their covalent radii plus 0.1 Å, and hollows of different stacking aren't told apart.", "search": "The learned potential PET-MAD began 18 scans and 40 guesses with the bonds half made, and refined the lowest, which it also tried at 24 other places. Another learned potential climbed from 32 copies of the lowest tops. DFT tried 2 of the lowest paths, and a lower one may exist. Moves between sites and conformers are taken to be faster than the step. One calculator jumped between all these structures, which is the likely cause of any warning on its trajectory's energy.", "known_errors": ["Against 15 barriers of small molecules on Ru, Rh, Ir and NiAl, derived from measurements (three are those of functionals that match molecular beams, one of them RPBE), the mean absolute error was 0.41 eV (46% of the mean size) in rev-vdW-DF2, 0.50 (55%) in r²SCAN+rVV10, 0.35 (39%) in optB88-vdW and 0.16 (18%) in RPBE. On average rev-vdW-DF2 put the 7 from the gas 0.56 eV (77%) too low, the 5 splittings on the surface 0.29 eV (31%) too low and the 3 recombinations 0.28 eV (22%) too high. In rev-vdW-DF2, 29 differences between them of over 0.2 eV (0.87 on average) were 58% off, and 86% had the right sign. So rev-vdW-DF2 missed our pass mark (0.2 eV and 25%, with differences under 50% off and 85% right in sign). RPBE met it. Trends between faces are barely tested. No measured case had a halogen, a precursor or a large ligand, or was on Mo or a silicide.", "A random 162 steps were searched again on PET-MAD alone, about three times as hard and from another seed. In rev-vdW-DF2 its top was over 0.1 eV lower (about 14% of a typical barrier) in 24, and that much higher in 11. Only 10 of the lower ones were converged saddles that lead to the products, and those were at most 0.5 eV lower.", "As a test of the program alone, VASP made r²SCAN+rVV10 single points on the same structures for 1099 steps of smaller fragments without spin. Its barriers differed from our DFT code's by a mean 0.004 eV (0.6% of their mean size), and by at most 0.03."], "outcome": "The top is a saddle that was converged on DFT's forces, with a negative curvature along its mode. DFT relaxations from its two sides gave the structures before and after it. Those could stop at 0.05 eV/Å, so either may be a shelf and no true minimum.", "top_above_the_reactants_eV": {"rev-vdW-DF2": 1.42, "r²SCAN+rVV10": 1.52, "optB88-vdW": 1.49, "RPBE": 1.45, "range": "0.10 eV, 7% of their mean size (0.10 eV without RPBE)"}, "reaction_energy_eV": {"rev-vdW-DF2": 0.39, "r²SCAN+rVV10": 0.45, "optB88-vdW": 0.42, "RPBE": 0.36, "range": "0.09 eV, 22% of their mean size (0.06 eV without RPBE)", "signs": "agree"}, "rates": {"about": "By transition-state theory, at kT/h over the highest in free energy of the top and the two sides, with no tunnelling, diffusion or count of equivalent paths. Where two fragments meet, a constant is per site, and is to be multiplied by both coverages. The adsorbate's atoms vibrate harmonically on a rigid slab, with imaginary modes and those under 50 cm⁻¹ raised to that, which understates the entropy of what is loosely bound.", "°C": [200, 300, 400], "forward": {"rev-vdW-DF2_zero_point_change_to_the_top_eV": -0.14, "rev-vdW-DF2_prefactor_over_the_top_at_300_°C_per_s": "6.9e+12", "log10_rate_constant_per_s": {"rev-vdW-DF2": [-0.9, 1.6, 3.3], "r²SCAN+rVV10": [-1.9, 0.7, 2.6], "optB88-vdW": [-1.6, 1.0, 2.8], "RPBE": [-1.2, 1.3, 3.1], "range": [1.0, 0.9, 0.7], "range_without_RPBE": [1.0, 0.9, 0.7]}}, "backward": {"rev-vdW-DF2_zero_point_change_to_the_top_eV": -0.12, "rev-vdW-DF2_prefactor_over_the_top_at_300_°C_per_s": "3.5e+12", "log10_rate_constant_per_s": {"rev-vdW-DF2": [2.9, 4.6, 5.7], "r²SCAN+rVV10": [2.4, 4.2, 5.4], "optB88-vdW": [2.4, 4.2, 5.5], "RPBE": [2.2, 4.0, 5.3], "range": [0.7, 0.6, 0.4], "range_without_RPBE": [0.5, 0.4, 0.3]}}}, "in_rev-vdW-DF2": {"apart": {"CH2CHCHCHO*": "C to 1 Ru (×4); O to 1 Ru", "O*": "O to 3 Ru", "CH2CHCHCO*": "C to 1 Ru (×3); C to 3 Ru; O to 1 Ru", "OH*": "O to 3 Ru"}, "along_the_path": {"before": {"eV_against_the_top_on_the_structures_mesh": -1.07, "parting_C8–H9_Å": 1.12, "forming_H9–O11_Å": 2.35, "bonded": "C to 1 Ru (×3); O to 1 Ru; O to 3 Ru"}, "top": {"eV_against_the_top_on_the_structures_mesh": 0.0, "parting_C8–H9_Å": 1.52, "forming_H9–O11_Å": 1.31, "bonded": "C to 1 Ru (×3); C to 3 Ru; H to 1 Ru; O to 1 Ru; O to 3 Ru"}, "after": {"eV_against_the_top_on_the_structures_mesh": -0.96, "parting_C8–H9_Å": 2.83, "forming_H9–O11_Å": 0.98, "bonded": "C to 1 Ru (×3); C to 3 Ru; O to 1 Ru; O to 3 Ru"}}, "at_the_top": {"bonds_to_the_slab_Å": {"C1–Ru(s)": [2.21], "C4–Ru(s)": [2.31], "C6–Ru(s)": [2.23], "C8–Ru(s)": [2.21, 2.35, 2.48], "H9–Ru(s)": [1.83], "O10–Ru(s)": [2.08], "O11–Ru(s)": [2.05, 2.08, 2.17]}, "own_bonds_Å": {"C1–C4": 1.42, "C4–C6": 1.46, "C6–C8": 1.44, "C8–O10": 1.31}, "bader_charge_e": -1.36, "bader_charges_e": {"C1": -0.14, "C4": -0.09, "C6": -0.1, "C8": 0.38, "O10": -1.01, "O11": -0.91}, "work_function_eV": {"clean": 5.3, "with_it": 4.83}, "d_band_centre_of_the_bonded_atoms_when_clean_eV": -1.46, "largest_move_of_a_slab_atom_Å": 0.11, "wavenumbers_cm-1": "1519i 87 125 179 254 291 297 330 344 378 398 439 461 528 588 715 783 859 901 925 935 1014 1104 1197 1226 1360 1377 1427 1461 2989 2998 3032 3080", "structure_Å": "C1 0.00 0.00 2.24; H2 0.93 0.52 2.49; H3 -0.90 0.49 2.61; C4 -0.01 -1.42 2.19; H5 -0.94 -1.92 2.48; C6 1.15 -2.31 2.19; H7 1.09 -3.22 2.79; C8 2.46 -1.91 1.75; H9 3.07 -0.51 1.79; O10 3.53 -2.61 2.04; O11 4.02 0.29 1.39; Ru(s) -0.17 -0.48 0.09; Ru(s) 1.17 -2.85 0.03; Ru(s) 3.92 -2.91 0.02; Ru(s) 2.53 -0.52 0.04; Ru(s) 5.35 -0.54 0.06; Ru(s) 3.91 1.89 0.07"}}, "run_times": ["a search for a fragment's poses with the learned potential PET-MAD (74 atoms): 689 s on 16 vCPUs (AMD EPYC).", "a search for a step's saddles with the learned potential PET-MAD (75 atoms): 769 s on 16 vCPUs (AMD EPYC).", "rev-vdW-DF2 search for a saddle and its ends in our DFT code, with the learned potential PET-MAD choosing the steps (75 atoms): 667 s on 16 vCPUs (AMD EPYC).", "rev-vdW-DF2 relaxation of a slab in our DFT code (64 atoms): 29 s on 16 vCPUs (AMD EPYC).", "rev-vdW-DF2 single point on a slab in our DFT code, with a search for lower electronic states, 3 runs (64 to 75 atoms): 16 to 310 s each on 16 vCPUs (AMD EPYC).", "r²SCAN+rVV10 single point on a slab in our DFT code, with a search for lower electronic states, 2 runs (64 to 75 atoms): 130 to 173 s each on 16 vCPUs (AMD EPYC).", "optB88-vdW single point on a slab in our DFT code, with a search for lower electronic states, 2 runs (64 to 75 atoms): 32 to 56 s each on 16 vCPUs (AMD EPYC).", "RPBE single point on a slab in our DFT code, with a search for lower electronic states, 2 runs (64 to 75 atoms): 24 to 43 s each on 16 vCPUs (AMD EPYC).", "searches for saddles and their ends with a learned potential, and not DFT (75 atoms): 5 s on one shared H100.", "rev-vdW-DF2 force constants of an adsorbate by finite differences in our DFT code, 2 runs (75 atoms): 535 to 608 s each on 16 vCPUs (AMD EPYC)."]}